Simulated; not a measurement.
{"material": "amorphous Si₇₉Al₁₃P₈ oxide", "family": "silicate glasses and oxynitrides", "design": {"base": "Si", "second": "Al", "second_percent": 13, "third": "P", "third_percent": 8, "fourth": null, "fourth_percent": 0, "nitrogen": 0}, "nominal_atomic_percent": {"Al": 4.37, "O": 66.39, "P": 2.69, "Si": 26.55}, "method": "One cell of this glass, which learned potentials quenched from the melt and DFT then relaxed. One cell's values scatter about the glass's. Springs kept the hot anions from pairing. So fast a quench leaves more disorder than a real glass has, and the composition may really crystallise or unmix. VASP then calculated the cells in r²SCAN+rVV10 at one k-point, without spin. A cell counts as relaxed if no force is over 0.15 eV/Å. A learned potential proposes how the ions follow a strain or a field, and directions in which it slides are pinned. That can leave one cell's modulus a fifth too high. The moduli are Voigt's averages, an upper bound. Neighbours are counted within 1.32 times the cation's usual distance to its three nearest anions, and their means are over the cations. The mean bond length averages each kind of bond's median. The formation energy is from the elements' crystals and molecules, whose runs had their own cutoff and k-meshes, with no correction. The electrons' responses are plain r²SCAN's. The spectrum is of independent electrons on a finer mesh, with the empty bands raised by HSE06's shift. Tauc's line is fitted where α is 30,000 to 200,000 per cm, and no gap is given where it ends well below the cells' lowest transitions. The index is at 633 nm, from ε∞ in a finite field, with that spectrum's dispersion.", "check_against_measurements": {"summary": "Against measurements on dense films and bulk glasses of oxides and oxynitrides, this method's mean error, and its root-mean-square error in a change, were: density 1% low and 5% (45 cases); Young's modulus 18% low and 21% (29 cases); index 1% high and 3% (34 cases); dielectric constant κ 3% low and 37% (76 cases); Tauc gap 13% low and 23% (31 cases, and 1 with no value). Over amorphous materials of all sorts, they were 1% high and 2% for 50 bond lengths, and 1% high and 13% for 53 coordination numbers. No formation energy or thermal conductivity was compared.", "properties": {"density": {"bar": "met", "least_change_taken_as_resolved": "12%"}, "Young's modulus": {"bar": "missed, with an error in a change of 21% (23% among films), against a bar of 11% and 64% for predicting no change", "least_change_taken_as_resolved": "26%"}, "refractive index": {"bar": "missed, with an error in a change of 4.1% among films, against a bar of 3.5% and 19% for predicting no change", "least_change_taken_as_resolved": "7%"}, "dielectric constant κ": {"bar": "missed, with an error in a change of 37% (45% among films), against a bar of 15% and 90% for predicting no change", "least_change_taken_as_resolved": "57%"}, "Tauc gap": {"bar": "missed, with an error in a change of 23%, against a bar of 9% and 39% for predicting no change", "least_change_taken_as_resolved": "26%"}, "mean bond length": {"bar": "missed, with an error in a change of 2.7% among films, against a bar of 2% and 22% for predicting no change", "least_change_taken_as_resolved": "4%"}, "mean coordination number": {"bar": "missed, with an error in a change of 13% (15% among films), against a bar of 10% and 69% for predicting no change", "least_change_taken_as_resolved": "17%"}}}, "atoms_in_the_cell": {"Al": 5, "O": 67, "P": 3, "Si": 26}, "density_g_per_cm3": 2.308, "youngs_modulus_gpa": 66.049, "mean_coordination": 4.029, "mean_bond_length_angstrom": 1.631, "formation_energy_ev_per_atom": -2.904, "static_dielectric_constant": 4.178, "refractive_index": 1.484, "tauc_gap_ev": 7.147, "bulk_modulus_gpa": 37.978, "shear_modulus_gpa": 27.29, "electronic_dielectric_constant": 2.179, "hse06_gap_between_levels_at_gamma_ev": 6.539, "failures": [], "structure_from_the_learned_potential": {"cubic_cell_side_angstrom": 11.34, "positions_angstrom": {"Al": [[8.156, 2.799, 4.473], [3.772, 2.163, 8.609], [7.449, 5.493, 1.401], [0.862, 9.691, 5.24], [7.123, 0.842, 2.742]], "O": [[8.07, 6.795, 2.32], [10.694, 3.01, 2.206], [8.47, 7.983, 7.396], [6.069, 4.536, 2.001], [4.037, 10.101, 0.798], [7.476, 3.804, 9.07], [3.308, 6.646, 8.915], [2.705, 1.209, 7.274], [3.071, 5.319, 1.243], [0.726, 2.11, 9.12], [10.543, 7.95, 8.976], [8.45, 9.113, 3.284], [3.75, 7.415, 2.729], [9.558, 1.282, 8.049], [9.327, 2.226, 5.559], [5.803, 8.525, 11.188], [3.878, 1.518, 4.79], [5.502, 2.047, 2.619], [0.736, 0.813, 2.819], [2.09, 10.891, 5.329], [8.073, 4.506, 4.377], [9.746, 3.807, 7.666], [0.695, 9.519, 1.988], [8.573, 7.006, 4.898], [3.977, 9.2, 9.713], [5.859, 6.906, 8.985], [8.632, 0.243, 3.74], [9.021, 5.891, 9.002], [6.588, 2.04, 4.837], [3.464, 7.675, 0.169], [2.652, 3.454, 8.02], [5.462, 2.179, 8.749], [4.514, 10.953, 6.417], [1.577, 8.746, 8.971], [6.776, 6.082, 11.268], [4.27, 8.819, 4.861], [9.097, 11.146, 10.345], [3.054, 1.542, 10.073], [10.541, 7.526, 3.195], [1.92, 3.739, 11.018], [8.028, 8.079, 9.97], [6.129, 9.008, 6.879], [3.432, 6.288, 5.044], [4.921, 4.533, 9.617], [0.317, 2.368, 6.623], [4.671, 3.94, 4.701], [1.87, 3.248, 2.146], [6.256, 2.855, 11.259], [8.159, 2.429, 2.695], [8.142, 9.931, 5.571], [8.792, 4.461, 1.071], [3.539, 8.615, 7.237], [10.98, 10.19, 4.125], [4.722, 5.283, 7.1], [1.68, 8.25, 4.152], [3.982, 3.105, 0.924], [0.85, 1.562, 0.385], [9.271, 1.958, 0.338], [10.861, 10.477, 8.538], [6.079, 6.151, 5.042], [7.708, 5.265, 6.847], [0.348, 8.885, 6.652], [8.14, 10.452, 8.079], [7.472, 0.226, 1.151], [1.338, 7.05, 1.78], [6.47, 10.666, 3.69], [10.057, 11.063, 1.511]], "P": [[4.332, 9.01, 11.229], [7.906, 10.303, 4.097], [2.688, 3.876, 0.998]], "Si": [[8.929, 0.373, 0.501], [3.256, 0.465, 5.865], [9.024, 7.479, 8.841], [5.576, 3.192, 1.354], [0.635, 2.115, 1.902], [7.647, 5.726, 5.293], [2.904, 6.927, 1.466], [0.157, 9.019, 8.237], [3.069, 8.245, 8.728], [11.185, 10.784, 2.631], [0.619, 8.113, 2.762], [1.632, 2.137, 10.45], [6.076, 3.337, 9.691], [8.912, 7.539, 3.405], [6.636, 7.352, 10.365], [4.731, 5.382, 5.482], [1.488, 2.396, 7.691], [4.693, 5.815, 8.635], [7.701, 9.338, 7.018], [5.135, 2.429, 4.308], [9.195, 3.027, 1.54], [10.025, 2.38, 6.958], [8.474, 4.663, 8.137], [9.416, 11.195, 8.771], [3.309, 7.693, 4.255], [4.662, 9.352, 6.349]]}}, "structure_relaxed_by_dft": {"cubic_cell_side_angstrom": 11.346, "positions_angstrom": {"Al": [[8.155, 2.799, 4.472], [3.784, 2.148, 8.606], [7.443, 5.501, 1.411], [0.866, 9.69, 5.238], [7.118, 0.836, 2.742]], "O": [[8.07, 6.806, 2.324], [10.685, 2.999, 2.217], [8.472, 7.988, 7.397], [6.066, 4.537, 2.005], [4.032, 10.105, 0.785], [7.477, 3.817, 9.078], [3.303, 6.644, 8.924], [2.71, 1.213, 7.267], [3.062, 5.322, 1.231], [0.732, 2.107, 9.119], [10.543, 7.965, 8.976], [8.454, 9.125, 3.301], [3.749, 7.409, 2.731], [9.574, 1.283, 8.038], [9.332, 2.238, 5.556], [5.798, 8.522, 11.195], [3.886, 1.511, 4.789], [5.514, 2.044, 2.626], [0.752, 0.82, 2.826], [2.089, 10.89, 5.329], [8.065, 4.506, 4.374], [9.748, 3.809, 7.67], [0.7, 9.529, 1.984], [8.576, 7.007, 4.904], [3.986, 9.191, 9.715], [5.861, 6.902, 8.994], [8.629, 0.247, 3.756], [9.035, 5.895, 8.995], [6.593, 2.04, 4.843], [3.471, 7.673, 0.167], [2.668, 3.451, 8.028], [5.475, 2.18, 8.744], [4.512, 10.953, 6.421], [1.578, 8.757, 8.979], [6.778, 6.082, 11.281], [4.278, 8.815, 4.862], [9.123, 11.164, 10.346], [3.064, 1.532, 10.07], [10.543, 7.54, 3.2], [1.948, 3.73, 11.01], [8.029, 8.078, 9.975], [6.131, 9.014, 6.889], [3.426, 6.287, 5.049], [4.916, 4.528, 9.63], [0.323, 2.386, 6.62], [4.67, 3.94, 4.711], [1.854, 3.273, 2.135], [6.254, 2.854, 11.267], [8.151, 2.426, 2.696], [8.136, 9.933, 5.574], [8.785, 4.468, 1.088], [3.542, 8.611, 7.24], [10.988, 10.197, 4.124], [4.726, 5.283, 7.108], [1.681, 8.257, 4.153], [3.98, 3.108, 0.956], [0.85, 1.575, 0.387], [9.261, 1.968, 0.337], [10.871, 10.486, 8.528], [6.077, 6.157, 5.047], [7.707, 5.262, 6.848], [0.357, 8.88, 6.651], [8.151, 10.459, 8.086], [7.486, 0.221, 1.155], [1.338, 7.054, 1.787], [6.472, 10.671, 3.699], [10.072, 11.089, 1.517]], "P": [[4.33, 9.012, 11.23], [7.906, 10.313, 4.106], [2.691, 3.881, 0.992]], "Si": [[8.94, 0.377, 0.5], [3.257, 0.46, 5.862], [9.028, 7.485, 8.843], [5.579, 3.188, 1.358], [0.635, 2.122, 1.906], [7.644, 5.728, 5.294], [2.903, 6.929, 1.462], [0.164, 9.025, 8.236], [3.068, 8.246, 8.733], [11.203, 10.797, 2.631], [0.618, 8.122, 2.762], [1.641, 2.129, 10.45], [6.078, 3.338, 9.696], [8.914, 7.549, 3.412], [6.633, 7.353, 10.376], [4.728, 5.385, 5.491], [1.496, 2.401, 7.69], [4.689, 5.812, 8.644], [7.7, 9.346, 7.026], [5.139, 2.43, 4.312], [9.19, 3.03, 1.546], [10.037, 2.389, 6.953], [8.475, 4.665, 8.139], [9.431, 11.207, 8.77], [3.309, 7.692, 4.256], [4.663, 9.351, 6.352]]}}, "run_times": ["melt and quench on the learned potential PET-MAD-S 1.6 (with VASP's single points, to correct its pressure), 6 runs (98 to 104 atoms): 7,483 to 10,405 s each on 4 vCPUs (AMD EPYC).", "r²SCAN+rVV10 relaxation in VASP, 6 runs (98 to 104 atoms): 229 to 712 s each on 16 vCPUs (AMD EPYC, Intel Xeon).", "r²SCAN response to a field in VASP, 4 runs (98 to 104 atoms): 1,008 to 1,973 s each on 16 vCPUs (AMD EPYC).", "r²SCAN response to a field in VASP (again, by damped steps, as the Born charges had missed their sum rule), 3 runs (98 to 104 atoms): 1,876 to 5,935 s each on 16 vCPUs (AMD EPYC).", "r²SCAN+rVV10 force constants in VASP, 4 runs (98 to 104 atoms): 427 to 773 s each on 16 vCPUs (AMD EPYC, Intel Xeon).", "r²SCAN+rVV10 elastic constants in VASP, 6 runs (98 to 104 atoms): 957 to 1,142 s each on 16 vCPUs (AMD EPYC, Intel Xeon).", "HSE06 levels in VASP, 4 runs (98 to 104 atoms): 97 to 270 s each on 16 vCPUs (AMD EPYC, Intel Xeon).", "r²SCAN optical spectrum in VASP, 4 runs (98 to 104 atoms): 408 to 690 s each on 16 vCPUs (AMD EPYC, Intel Xeon)."]}